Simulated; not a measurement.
{"formula": "Zr2Se3S", "space_group": "Pmn2_1", "property": "band gap under pressure", "method": {"name": "r²SCAN+rVV10, from cells of slightly less and more volume with the shape and atoms relaxed, at 0 K", "program": "dft", "known_error": "In our tests of r²SCAN on nine mostly stiff crystals without moments, the gap's dE/d ln V was on average 1.0 eV from the measured one and its dE/dP 7 meV per GPa, though a soft crystal's error per GPa can be many times that."}, "notes": ["Its molecules, chains or layers are only weakly bound to one another, so the modulus, and any slope per GPa, is rough."], "caution": "The crystal's structure or ground state is in some doubt; see the notes after the results.", "structure": {"cell": {"a": 3.762, "b": 6.513, "c": 12.418}, "sites": [["Zr", "2a", 0, 0.0804, 0], ["Zr", "2a", 0, 0.4146, 0.4987], ["Se", "2a", 0, 0.4163, 0.1253], ["Se", "2a", 0, 0.7491, 0.8703], ["Se", "2a", 0, 0.75, 0.3713], ["S", "2a", 0, 0.0837, 0.6108]], "relaxed_in": "r²SCAN+rVV10", "starting_structure": "a calculated one from the Open Quantum Materials Database"}, "values": {"gap_slope_with_pressure_meV_per_GPa": -59.1, "gap_slope_with_log_volume_eV": 1.61, "least_direct_gap_slope_with_log_volume_eV": 1.69, "hydrostatic_bulk_modulus_GPa": 27.3}, "ground_state": {"method": "r²SCAN+rVV10", "program": "dft", "energy_above_hull_meV_per_atom": 7, "band_gap_eV": 0.81, "magnetic_order": "none"}, "notes_on_the_results": {"notes": ["With 2% less and more volume (steps of 0.02 in ln V), and the shape and atoms relaxed, the pressure changes by +0.61 and −0.48 GPa, which is a bulk modulus of 27.3 GPa. Each 1% of volume changes a by 0.14%, b by 0.14% and c by 0.73%.", "The r²SCAN+rVV10 gap changes by −32 meV when squeezed and by +32 meV when stretched, so dE/d ln V is 1.61 eV and dE/dP is −59.1 meV per GPa.", "The least direct gap changes by −38 meV when squeezed and by +29 meV when stretched, so its dE/d ln V is 1.69 eV and its dE/dP is −61.9 meV per GPa.", "The remaining notes are on the crystal's structure and ground state.", "At its size, the gap in r²SCAN+rVV10 is typically 20 to 40% too narrow, by our tests, and can be under half the real one."]}, "run_times": {"this_property": ["r²SCAN+rVV10 relaxation in a fixed cell, 6 runs (12 atoms, 150 k-points): from 13 s (1 step) to 76 s (4 steps) on 16 vCPUs (AMD EPYC), summing to 3.9 min.", "r²SCAN+rVV10 single point with band energies, 3 runs (12 atoms, 80 k-points, bands at 22 k-points): 37 to 43 s each on 4 vCPUs (AMD EPYC), summing to 2.0 min.", "Together these used 70 vCPU-minutes."]}}